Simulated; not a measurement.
{"formula": "Mg5HfPt6", "space_group": "Cmmm", "property": "plasma frequency and Fermi velocity", "method": {"name": "r²SCAN", "program": "The DFT code and BoltzTraP2 26.3.1", "known_error": "In our tests on 28 metals, its plasma frequencies missed the measured ones by 13% in the median and were mostly too high, most of all in the magnets Fe and FeSn, at 1.7 and 2.6 times the measured."}, "notes": ["BoltzTraP2 interpolated the bands from 1254 irreducible k-points. The sums over the Fermi surface are at 300 K, without spin–orbit coupling. The plasma frequency is Drude's, unscreened. All electrons are taken to have one mean free path λ, which isn't calculated. Correlations that make electrons heavier are left out."], "caution": "The crystal's structure or ground state is in some doubt; see the notes after the results.", "values": {"plasma_frequency_eV": 5.39, "rms_fermi_velocity_1e5_m_per_s": 8.92, "resistivity_times_mean_free_path_1e-16_ohm_m2": 15.9, "lowest_plasma_frequency_eV": 3.74, "highest_plasma_frequency_eV": 7.29, "resistivity_times_mean_free_path_along_best_axis_1e-16_ohm_m2": 8.85, "resistivity_times_mean_free_path_along_worst_axis_1e-16_ohm_m2": 32.8}, "structure": {"cell": {"a": 4.247, "b": 12.647, "c": 7.137}, "sites": [["Mg", "2a", 0, 0, 0], ["Mg", "4i", 0, 0.3355, 0], ["Mg", "4j", 0, 0.3276, 0.5], ["Hf", "2d", 0, 0, 0.5], ["Pt", "4l", 0, 0.5, 0.2558], ["Pt", "8n", 0, 0.1666, 0.2483]], "relaxed_in": "r²SCAN", "starting_structure": "a calculated one from the Alexandria database"}, "ground_state": {"method": "r²SCAN", "program": "dft", "energy_above_hull_meV_per_atom": 7, "magnetic_order": "none"}, "notes_on_the_results": {"notes": ["The plasma frequency is 7.29 eV along c, 4.48 along a and 3.74 along b, with a root mean square of 5.39. On their own k-mesh, these sums have 0.22 states per eV and atom at the Fermi level.", "The resistivity times λ is 8.85 × 10⁻¹⁶ Ω m² along c, 22.0 along a and 32.8 along b, with a harmonic mean of 15.9.", "The remaining notes are on the crystal's structure and ground state.", "The crystal's relaxation began in space group P2/m with 12 atoms in the primitive cell, and ended within 0.03 Å of the higher symmetry of space group Cmmm.", "Started from a learned potential's guess instead, DFT relaxes the crystal into another form, with space group P2/m and 15.96 Å³ per atom, which is 4 meV per atom lower."]}, "run_times": {"this_property": ["r²SCAN single point with band energies, 8 runs (12 atoms, 240 k-points): from 9 s (bands at 83 k-points) to 22 s (bands at 627 k-points) on 16 vCPUs (AMD EPYC), summing to 2.5 min.", "BoltzTraP2, band interpolation and Boltzmann transport, 4 runs (12 atoms, 7 bands): from 10 s (83 irreducible k-points) to 17 s (1,254 irreducible k-points) on 4 vCPUs (AMD EPYC), summing to 49 s.", "Together these used 44 vCPU-minutes."]}}